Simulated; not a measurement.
{"formula": "Sc2NiPd", "space_group": "Fm-3m", "property": "orbital make-up of the electronic states", "method": {"name": "r²SCAN, with Löwdin's projections of the states", "program": "our DFT code", "known_error": "In our tests on 61 crystals, our DFT code and VASP agreed within 0.05 eV on a centre and 1 point on a share nine times in ten, but another choice of orbitals often changes a share by 10 to 60% of itself, and typically moves a centre by 0.1 eV, or by 0.3 for an early metal's d and 0.7 for a metal's p."}, "notes": ["Our DFT code projects the states on free atoms' orbitals, made orthogonal by Löwdin's method, and our own script averages over energy, so counts and shares are approximate.", "A shell's centre is the mean energy of the middle 80% of its filled states, over all its element's atoms, and its marks are the means around their 10% and 90% points. Its count includes its share of the bonds, so a formally empty shell has one too.", "Energies are from the Fermi level, and states are counted down to −12 eV, or −17 for Sc 3d. A shell may have gaps between its marks, so its centre is a mean and needn't be a level. Weight in a distant band can pull a mark far out, and the centre too.", "Densities of states are of both spins, and are converged to about 5%, except beside narrow peaks and in dips. Those at the Fermi level are averaged over about 0.1 eV, so beside a steep edge they take in its tail.", "The rest of the states lies in shells that aren't named, such as most elements' outer s, or in no orbital, as between the atoms. Most metals' empty p shells aren't projected on, so their neighbours' counts and shares take in part of that weight.", "The d shell of Sc is wide enough to take in part of the neighbours' states, so its weight in the filled states and at the Fermi level can be too high."], "caution": "The crystal's structure or ground state is in some doubt; see the notes after the results.", "structure": {"cell": {"a": 6.454}, "sites": [["Sc", "8c", 0.25, 0.25, 0.25], ["Ni", "4a", 0, 0, 0], ["Pd", "4b", 0.5, 0.5, 0.5]], "relaxed_in": "r²SCAN", "starting_structure": "a calculated one from the Alexandria database"}, "values": {"filled_shells": {"Sc 3d": {"electrons_per_atom": 1.8, "centre_eV": -2.31, "lower_mark_eV": -4.3, "upper_mark_eV": -0.4}, "Ni 3d": {"electrons_per_atom": 8.9, "centre_eV": -1.92, "lower_mark_eV": -2.7, "upper_mark_eV": -1.2}, "Pd 4d": {"electrons_per_atom": 9.3, "centre_eV": -3.95, "lower_mark_eV": -4.5, "upper_mark_eV": -2.8}}, "states_at_the_fermi_level_per_eV_per_atom": 0.62, "mean_states_per_eV_per_atom_in_ranges_from_the_fermi_level": {"−1.5 to 0 eV": 0.57, "−0.3 to 0 eV": 0.61, "0 to 0.3 eV": 0.68, "0 to 1.5 eV": 1.03}, "shares_at_the_fermi_level_percent": {"Sc 3d": 47, "Ni 3d": 19, "Pd 4d": 7, "the rest": 27}, "states_at_the_fermi_level_per_eV_per_atom_of_its_element": {"Sc 3d": 0.58, "Ni 3d": 0.47, "Pd 4d": 0.18}}, "ground_state": {"method": "r²SCAN", "program": "our DFT code", "energy_above_hull_meV_per_atom": 20, "magnetic_order": "none"}, "notes_on_the_results": {"notes": ["Within 1.5 eV of the Fermi level the density of states, per eV and atom and averaged over about 0.1 eV, is highest (2.08) at +1.15 eV. It stays above half of that from +0.83 to +1.33 eV. Within 1.5 eV of the Fermi level it is lowest (0.42) at −0.90 eV.", "The remaining notes are on the crystal's structure and ground state.", "Another structure of this formula, one from Alexandria in space group P4/mmm, lies 19 meV per atom below the crystal."]}, "run_times": {"this_property": ["Our DFT code, r²SCAN single point with density of states (4 atoms, 10×10×10 k-mesh, 18×18×18 k-mesh for the density of states): 20 s on 4 vCPUs (Intel Xeon)."]}}